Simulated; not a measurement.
{"material": "amorphous SiO₂/largely crystalline HfO₂ with an oxide layer of 75% Lu and 25% Ca", "family": "dipole layers between amorphous silica and largely crystalline hafnia", "design": {"dopant": "Ca", "codopant": "Lu", "share": 75}, "added_cations_1e14_per_cm2": {"Ca": 1.81, "Lu": 5.44}, "method": "Learned potentials made this structure. NEP89 quenched the two films, and PET-MAD relaxed them, and then, with every mass set to 25 u, melted the middle of the stack at 5000 K, held it at 3200 K for 4.5 ps, cooled it to 1400 K in 9 ps and then to 100 K, and relaxed it. r²SCAN at 500 eV (PAW, Γ point, dipole correction) then relaxed it for up to 12 steps, towards 0.12 eV/Å. Atoms tagged 0 stayed where the potentials put them, and those tagged 2 moved as one body. The undoped stacks' and crystalline oxides' values were calculated beforehand in the DFT code, with the same PAW files. A threshold shift is the vacuum step of a blank, which is the same stack with a layer of HfO₂, less this stack's.", "check_against_measurements": "This method missed its check: for six elements, differences between mean shifts were 0.32 V off, where 0.25 was allowed and predicting no change gives 0.44. That supports a large change's direction, and not its size. The other quantities are unchecked. No measured shift was compared for Ca. No measured shift was compared for Lu.", "limits": "There is no silicon channel, gate metal or fixed charge, and the layer was put at the interface by hand. The potentials have no explicit long-range electrostatics. PET-MAD's energies favour large dipoles more than r²SCAN's do, so it probably exaggerates differences between layers. The slab's free faces can set its gap. The melt's height is fixed by an assumed volume for each oxide, which the added thickness mostly repeats.", "note": "This is one small glass. Its step scatters from glass to glass by 0.6 to 1.2 V, depending on the layer, so only the mean of many is a prediction. A state's shares are as the DFT code divides it among the atoms, and another division would give other shares.", "zero_of_the_shifts": "The blank only adds HfO₂ to HfO₂, which should shift nothing, yet its vacuum step lies 0.26 ± 0.05 V from that of the stack with no layer, for an unknown cause. So the zero of these shifts is unsure by about that much, and those from the blank were mostly more negative than the measured ones.", "threshold_shift_of_all_cells_V": {"mean": -0.442, "standard_error": 0.078, "cells": 128, "mean_from_the_stack_with_no_layer": -0.178}, "r2SCAN": {"vacuum_step_hafnia_less_silica_eV": -2.201, "slab_gap_eV": 3.02, "highest_filled_state_shares": {"O": 0.94, "Si": 0.04, "Hf": 0.0, "Lu": 0.0, "Ca": 0.02}, "lowest_empty_state_shares": {"O": 0.39, "Si": 0.0, "Hf": 0.61, "Lu": 0.0, "Ca": 0.0}, "threshold_shift_V": 0.784, "largest_force_left_eV_per_angstrom": 0.036, "dopants": {"Ca": {"effective_coordination_number": 3.81, "oxygen_bond_angstrom": 2.266, "share_of_its_oxygens_on_Si": 0.89, "share_of_its_oxygens_on_Hf": 0.11}, "Lu": {"effective_coordination_number": 5.06, "oxygen_bond_angstrom": 2.206, "share_of_its_oxygens_on_Si": 0.72, "share_of_its_oxygens_on_Hf": 0.36}}, "Si_O_Si_bridges": 39, "oxygens_on_one_Si": 19, "O_O_bonds": 0}, "structure_from_the_learned_potentials": {"cell_angstrom": [10.5, 10.5, 29.0], "elements": "O O O O O O Si O O O O O Si Si O O Si O O Si O O Si Si O O O Si O Si Si O O O O O Si O O O Si O O Si Si Si O Si Si Si Si Si O O Si Si O O O O O Si O O Si O O O O O O O Hf O Hf Hf O Hf Hf Hf O Hf O O O O O O O Hf Hf O Hf Hf O O O O Hf O O O Hf O O O O Hf O O O O O Hf O O O Hf Hf Hf O Hf O O O Hf Hf O O O O O O O O O O Hf Hf O O O Hf O O O O Lu Lu Lu O O O O Ca Lu O O Lu Ca O O Lu", "tags": "1101110100001111010000111111010101100110101000101111100111111001100000012111212122221221212121112122112121121112211121111222212211221222212111221111111111111111111", "positions_angstrom": [[8.465, 4.394, 11.176], [3.772, 2.738, 15.003], [5.738, 10.232, 6.387], [2.996, 9.688, 13.517], [6.096, 7.667, 13.712], [4.55, 1.982, 10.512], [6.43, 6.566, 7.616], [10.262, 6.396, 11.676], [1.25, 0.537, 7.5], [0.655, 1.933, 5.38], [3.642, 8.702, 6.826], [6.142, 5.999, 9.137], [8.786, 5.974, 15.11], [4.772, 6.32, 10.026], [10.073, 1.224, 9.1], [5.342, 1.689, 13.297], [0.728, 7.141, 8.017], [2.202, 1.852, 9.556], [9.621, 7.134, 5.47], [8.644, 1.46, 8.355], [10.139, 5.967, 7.774], [3.02, 0.403, 5.708], [6.146, 6.652, 12.471], [0.857, 2.18, 12.535], [7.243, 0.126, 13.91], [10.139, 2.523, 11.497], [1.158, 0.611, 12.314], [8.906, 5.658, 12.087], [0.461, 9.756, 5.275], [5.113, 1.881, 14.928], [0.999, 1.764, 8.537], [4.036, 5.019, 10.486], [2.16, 6.698, 7.364], [0.988, 7.348, 9.576], [6.382, 10.363, 11.368], [4.944, 6.432, 6.901], [1.363, 0.512, 5.884], [8.004, 2.367, 9.583], [1.652, 5.07, 16.168], [7.773, 0.113, 8.129], [3.584, 0.945, 9.785], [8.379, 9.39, 5.958], [9.228, 5.132, 16.443], [7.14, 9.61, 7.015], [4.124, 10.233, 6.765], [3.674, 7.267, 7.536], [7.704, 2.067, 12.261], [10.28, 2.947, 6.365], [0.19, 7.824, 10.924], [1.566, 6.408, 15.145], [2.212, 9.876, 12.116], [8.594, 2.788, 11.067], [8.882, 5.203, 13.648], [0.056, 8.493, 7.421], [9.87, 8.713, 5.968], [6.606, 0.817, 12.57], [2.174, 3.096, 12.507], [2.78, 6.292, 14.145], [1.794, 7.772, 16.122], [9.406, 8.682, 10.6], [0.27, 2.364, 14.09], [9.252, 5.818, 6.418], [8.962, 2.128, 6.903], [5.341, 7.296, 11.21], [6.452, 4.274, 16.229], [9.746, 4.379, 5.774], [3.961, 7.389, 9.131], [6.796, 8.162, 7.679], [7.65, 5.815, 6.823], [4.055, 0.388, 8.258], [0.745, 3.134, 7.68], [3.131, 10.22, 10.783], [5.176, 6.688, 22.195], [4.962, 4.912, 16.538], [5.195, 0.355, 18.173], [8.747, 5.617, 18.342], [5.176, 2.804, 23.668], [6.917, 8.268, 19.524], [3.426, 4.1, 23.298], [1.693, 0.527, 18.224], [1.676, 2.805, 23.671], [6.927, 9.352, 23.296], [10.426, 0.322, 21.91], [6.926, 2.851, 21.714], [5.081, 0.521, 15.879], [5.179, 8.057, 23.666], [5.176, 10.497, 23.72], [6.833, 9.51, 17.767], [3.424, 2.85, 21.713], [1.664, 5.968, 18.055], [3.426, 9.351, 23.296], [10.321, 1.761, 18.006], [6.924, 4.101, 23.298], [10.27, 2.952, 19.624], [3.382, 9.743, 17.913], [3.032, 4.605, 18.707], [3.426, 0.323, 21.906], [8.633, 9.451, 19.618], [8.674, 6.687, 22.196], [10.43, 8.101, 21.71], [1.703, 9.584, 19.83], [8.653, 1.646, 20.035], [10.426, 9.348, 23.297], [1.667, 1.981, 19.946], [3.427, 5.573, 21.909], [1.622, 6.999, 19.958], [3.522, 1.761, 18.066], [1.676, 6.687, 22.194], [6.95, 1.538, 18.045], [8.557, 4.165, 19.756], [5.225, 1.626, 20.002], [8.677, 8.056, 23.667], [8.676, 10.498, 23.725], [6.957, 2.916, 19.541], [5.308, 4.156, 19.734], [6.896, 6.692, 18.225], [10.427, 2.848, 21.716], [8.654, 0.313, 18.077], [10.443, 8.381, 19.613], [3.576, 2.955, 19.635], [7.068, 5.433, 15.31], [5.177, 1.438, 22.196], [3.427, 8.1, 21.711], [1.676, 5.246, 23.721], [5.176, 5.247, 23.723], [5.032, 5.703, 18.477], [1.676, 1.437, 22.198], [8.678, 2.806, 23.671], [4.885, 8.196, 15.876], [7.069, 4.169, 17.742], [8.672, 5.247, 23.724], [6.925, 5.573, 21.908], [3.497, 7.005, 18.114], [6.93, 8.102, 21.71], [1.676, 8.055, 23.665], [6.929, 0.325, 21.908], [1.677, 10.496, 23.724], [3.404, 8.418, 19.584], [10.425, 4.101, 23.3], [5.192, 9.475, 19.7], [5.141, 6.985, 20.096], [8.746, 6.958, 20.04], [8.678, 1.438, 22.199], [10.424, 5.573, 21.91], [0.269, 4.667, 18.749], [0.058, 9.693, 17.971], [0.002, 6.69, 14.806], [10.186, 8.541, 16.114], [4.132, 3.503, 11.882], [6.784, 9.058, 15.353], [8.379, 7.568, 15.466], [7.666, 6.701, 11.879], [10.287, 7.136, 17.933], [8.819, 10.349, 16.121], [8.656, 1.709, 14.596], [4.767, 6.35, 14.836], [5.436, 5.265, 12.94], [1.784, 0.707, 16.22], [3.248, 9.487, 15.558], [7.295, 8.696, 10.374], [6.419, 2.812, 15.472], [1.315, 8.542, 11.859], [1.798, 2.775, 15.489]]}, "structure_after_r2SCAN": {"cell_angstrom": [10.5, 10.5, 29.0], "elements": "O O O O O O Si O O O O O Si Si O O Si O O Si O O Si Si O O O Si O Si Si O O O O O Si O O O Si O O Si Si Si O Si Si Si Si Si O O Si Si O O O O O Si O O Si O O O O O O O Hf O Hf Hf O Hf Hf Hf O Hf O O O O O O O Hf Hf O Hf Hf O O O O Hf O O O Hf O O O O Hf O O O O O Hf O O O Hf Hf Hf O Hf O O O Hf Hf O O O O O O O O O O Hf Hf O O O Hf O O O O Lu Lu Lu O O O O Ca Lu O O Lu Ca O O Lu", "tags": "1101110100001111010000111111010101100110101000101111100111111001100000012111212122221221212121112122112121121112211121111222212211221222212111221111111111111111111", "positions_angstrom": [[8.475, 4.406, 11.103], [3.978, 2.893, 14.818], [5.738, 10.232, 6.387], [3.058, 9.814, 13.404], [6.204, 7.639, 13.641], [4.532, 2.008, 10.508], [6.43, 6.566, 7.616], [10.332, 6.372, 11.615], [1.25, 0.537, 7.5], [0.655, 1.933, 5.38], [3.642, 8.702, 6.826], [6.142, 5.999, 9.137], [8.875, 5.999, 14.997], [4.77, 6.32, 10.021], [10.072, 1.205, 9.096], [5.492, 1.728, 13.168], [0.728, 7.141, 8.017], [2.202, 1.86, 9.558], [9.621, 7.134, 5.47], [8.644, 1.46, 8.355], [10.139, 5.967, 7.774], [3.02, 0.403, 5.708], [6.227, 6.635, 12.395], [0.827, 2.134, 12.449], [7.302, 0.074, 13.769], [10.263, 2.651, 11.338], [1.146, 0.598, 12.13], [8.962, 5.656, 12.001], [0.461, 9.756, 5.275], [5.251, 1.942, 14.788], [0.999, 1.764, 8.537], [4.029, 5.023, 10.502], [2.16, 6.698, 7.364], [1.026, 7.36, 9.561], [6.448, 10.41, 11.203], [4.944, 6.432, 6.901], [1.363, 0.512, 5.884], [8.015, 2.406, 9.538], [1.757, 5.158, 16.0], [7.773, 0.113, 8.129], [3.592, 0.962, 9.755], [8.379, 9.39, 5.958], [9.357, 5.173, 16.322], [7.14, 9.61, 7.015], [4.124, 10.233, 6.765], [3.674, 7.267, 7.536], [7.876, 2.016, 12.186], [10.28, 2.947, 6.365], [0.24, 7.822, 10.908], [1.648, 6.478, 14.948], [2.245, 9.885, 12.016], [8.676, 2.814, 10.986], [8.948, 5.197, 13.556], [0.056, 8.493, 7.421], [9.87, 8.713, 5.968], [6.721, 0.809, 12.435], [2.188, 3.012, 12.722], [2.856, 6.285, 13.948], [1.877, 7.868, 15.873], [9.457, 8.686, 10.618], [0.175, 2.26, 13.96], [9.252, 5.818, 6.418], [8.962, 2.128, 6.903], [5.364, 7.296, 11.192], [6.578, 4.298, 16.119], [9.746, 4.379, 5.774], [3.961, 7.389, 9.131], [6.796, 8.162, 7.679], [7.65, 5.815, 6.823], [4.055, 0.388, 8.258], [0.745, 3.134, 7.68], [3.161, 10.195, 10.698], [5.253, 6.758, 22.035], [5.088, 4.918, 16.448], [5.272, 0.402, 18.038], [8.836, 5.646, 18.21], [5.252, 2.874, 23.508], [6.988, 8.303, 19.353], [3.502, 4.17, 23.138], [1.766, 0.632, 18.017], [1.753, 2.874, 23.511], [7.004, 9.421, 23.136], [10.503, 0.391, 21.75], [7.002, 2.92, 21.554], [5.163, 0.591, 15.736], [5.255, 8.126, 23.506], [5.252, 10.566, 23.56], [6.893, 9.52, 17.627], [3.501, 2.919, 21.553], [1.721, 6.001, 17.899], [3.503, 9.42, 23.136], [10.361, 1.798, 17.861], [7.0, 4.17, 23.138], [10.344, 2.995, 19.469], [3.437, 9.806, 17.754], [3.103, 4.673, 18.583], [3.503, 0.392, 21.746], [8.717, 9.492, 19.454], [8.751, 6.756, 22.036], [10.506, 8.17, 21.55], [1.772, 9.666, 19.678], [8.73, 1.691, 19.894], [10.503, 9.418, 23.137], [1.748, 2.046, 19.771], [3.504, 5.642, 21.749], [1.696, 7.062, 19.81], [3.642, 1.814, 17.926], [1.752, 6.756, 22.034], [7.029, 1.556, 17.906], [8.645, 4.213, 19.644], [5.313, 1.68, 19.862], [8.753, 8.125, 23.507], [8.752, 10.567, 23.565], [7.049, 2.961, 19.38], [5.399, 4.201, 19.545], [6.958, 6.697, 18.098], [10.504, 2.918, 21.556], [8.736, 0.347, 17.932], [10.536, 8.448, 19.448], [3.666, 3.01, 19.474], [7.171, 5.47, 15.216], [5.254, 1.507, 22.036], [3.504, 8.169, 21.551], [1.752, 5.316, 23.561], [5.252, 5.316, 23.563], [5.054, 5.77, 18.344], [1.752, 1.506, 22.038], [8.754, 2.875, 23.511], [4.924, 8.228, 15.743], [7.258, 4.15, 17.592], [8.749, 5.316, 23.564], [7.001, 5.642, 21.748], [3.533, 7.072, 17.953], [7.006, 8.171, 21.55], [1.752, 8.124, 23.505], [7.005, 0.394, 21.748], [1.754, 10.565, 23.564], [3.453, 8.494, 19.42], [10.502, 4.17, 23.14], [5.254, 9.527, 19.556], [5.2, 7.047, 19.945], [8.827, 7.013, 19.883], [8.755, 1.507, 22.039], [10.5, 5.642, 21.75], [0.345, 4.716, 18.619], [0.162, 9.749, 17.796], [0.073, 6.725, 14.639], [10.262, 8.582, 15.95], [4.182, 3.508, 11.911], [6.848, 9.054, 15.23], [8.464, 7.586, 15.38], [7.731, 6.704, 11.778], [10.386, 7.194, 17.78], [8.864, 10.357, 15.992], [8.651, 1.687, 14.556], [4.821, 6.358, 14.742], [5.539, 5.244, 12.882], [1.92, 0.876, 16.04], [3.333, 9.576, 15.429], [7.362, 8.694, 10.304], [6.563, 2.836, 15.356], [1.374, 8.525, 11.848], [1.925, 2.892, 15.054]]}, "run_times": ["melt and quench of 2 cells with the learned potential PET-MAD, 64 runs (163 atoms): 2,431 to 6,362 s each on 4 vCPUs (AMD EPYC, Intel Xeon).", "r²SCAN relaxation, 128 runs (163 atoms): 152 to 1,458 s each on 16 vCPUs (AMD EPYC, Intel Xeon).", "HSE06 single point, 4 runs (163 atoms): 861 to 1,273 s each on 16 vCPUs (AMD EPYC, Intel Xeon)."]}